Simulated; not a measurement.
{"formula": "BiAl2Se4", "space_group": "P4/nnc", "property": "point defect", "of": {"defect": "F on Se's site"}, "method": {"name": "r²SCAN+rVV10 supercell at one k-point, searched from several starting structures in PBEsol, corrected for its size, and set against HSE06's band edges", "program": "VASP 6.6.1, with our DFT code for the band edges and the permittivity, and pydefect 0.10.1 for the correction", "known_error": "Twenty donors' levels were 0.15 eV from measured ones on average, but the seven deeper than 0.1 eV were 0.4 off and the worst 1.4; formation energies were 0.5 eV off for Schottky and Frenkel pairs, nearly all in halides, and a like calculation of neutral oxygen vacancies was 0.8 eV off."}, "notes": ["Charges from +1 to −1 were calculated, in a supercell of 56 atoms whose images lie 11.0 Å apart. There, at one mean-value k-point, away from Γ, VASP relaxed nine defect structures with PBEsol, and then, with r²SCAN+rVV10, the best at each charge that the defect held. A relaxation stops, often at its first step in the second functional, once it is predicted to gain under 4 meV more in the first or 8 meV in the second, and that gain is counted. One that runs out of steps may have up to 50 meV left. The size correction (after Kumagai and Oba) uses a static permittivity of 8.7 to 17.3 by axis.", "Only the nearest neighbours are listed, so longer bonds may be left out. In such a compound of Bi, HSE06's gap may be too wide as well as too narrow, and the levels' depths err with it. The edges' error also passes into the formation energies of charged states, and of those with a shallow or localised carrier.", "The remaining notes are on the crystal's structure and ground state.", "Without spin–orbit coupling, the gap in r²SCAN+rVV10 of a compound of Pb, Bi or Po can be far wider than the real one, as it is in PbTe and Bi₂Te₃.", "With spin–orbit coupling a gap in r²SCAN+rVV10 is usually too narrow, so it needn't be nearer the real one than the gap without."], "caution": "The crystal's structure or ground state is in some doubt; see the notes after the results.", "structure": {"origin_choice": 2, "cell": {"a": 7.793, "c": 12.445}, "sites": [["Bi", "4e", 0.25, 0.25, 0.1235], ["Al", "4c", 0.25, 0.75, 0.75], ["Al", "4d", 0.25, 0.75, 0], ["Se", "16k", 0.0785, 0.5893, 0.1253]], "relaxed_in": "r²SCAN+rVV10", "starting_structure": "a calculated one from the Materials Project"}, "values": {"host_band_gap_eV": 3.02, "stable_charges": [1, -1], "further_charges_may_be_stable": true, "transition_levels": [{"charges": "+1/-1", "above_valence_band_eV": 2.0, "below_conduction_band_eV": 1.02}], "formation_energy_with_fermi_level_at_valence_band_top_eV": {"+1": -0.09, "0": 1.99, "-1": 3.91}, "formation_energy_with_fermi_level_in_mid_gap_eV": 1.42, "growth_for_these_energies": {"favours_the_defect": "most", "chemical_potentials_from_elements_at_0_K_eV": {"F": -4.88, "Se": -1.0}, "in_equilibrium_with": ["elemental Bi", "solid Al₂Se₃ (structure by analogy)", "solid AlF₃ from the Materials Project"]}, "capture_of_a_carrier": {"charge_before": -1, "captures": "hole", "zero_phonon_line_eV": 1.92, "relaxation_energy_eV": 1.09, "mean_phonon_energy_meV": 16, "huang_rhys_factor": 67.5, "classical_barrier_to_nonradiative_capture_eV": 0.16, "emission_peak_if_radiative_eV": 0.83, "emission_width_at_300_K_eV": 0.57}}, "ground_state": {"method": "r²SCAN+rVV10", "program": "our DFT code", "energy_above_hull_meV_per_atom": 0, "magnetic_order": "none"}, "notes_on_the_results": {"notes": ["Aligned by the mean electrostatic potential, HSE06's valence-band top lies 0.23 eV below r²SCAN+rVV10's, and its conduction-band bottom 0.13 eV above r²SCAN+rVV10's, whose gap is 2.66 eV with the supercell's settings. These values leave out spin–orbit coupling, which narrows the ground state's gap by 0.87 eV. Unless it is said below, a deep level stays put while those edges move, so its depth changes by that edge's shift.", "The level (+1/−1) takes more than one electron at once, but there the charge 0 lies 0.08 eV higher, so near that a negative U isn't shown.", "At a charge of +1, it has 2 Al at 1.87 Å, where Se had 2 Al at 2.40 Å, and lies 0.9 Å off the site. At a charge of −1, it has 1 Al at 1.70 Å, where Se had 2 Al at 2.40 Å (of which 1 Al is now 2.94 Å away), and lies 1.1 Å off the site, and one Bi atom has moved 0.9 Å towards the defect's site.", "At a charge of −1 the defect can capture a hole from the valence-band top, which frees 1.92 eV. The atoms then move, by 15.5 amu^½ Å in mass-weighted distance, and give 1.09 eV to phonons, so the emission peaks at 0.83 eV. Of that relaxation, 0.11 eV is the correction for the cell's size, mostly for the ions' polarisation beyond it. The motion and its forces are only those within the cell. By the forces that set off that motion, the phonons' mean energy is 16 meV, and so the Huang–Rhys factor is 68. That makes the band 0.31 eV wide at half its height in the cold, and 0.57 eV at 300 K. The two states' parabolas cross 0.16 eV up, which is the classical barrier to capture without light. Any error in HSE06's gap passes into these energies. This capture is at the level (0/−1), 1.92 eV above the valence-band top and 1.10 eV below the conduction-band bottom. That isn't among the levels above, since the state at a charge of 0 misses being stable by 0.08 eV where it comes nearest. In that state, with one unpaired electron and 71% of the atoms' spin on one Bi, it has 2 Al at 1.86 Å, where Se had 2 Al at 2.40 Å, and lies 0.9 Å off the site. Stiff modes rule the phonons' mean energy, so the Huang–Rhys factor is a lower bound. The hole is taken from its band's edge, though by this method it first traps itself in this crystal, by perhaps 0.26 eV, which would lower the zero-phonon line by as much. In our tests in GaN, this method's emission peaks were 0.15 to 0.9 eV too low.", "F₂ is taken as no richer than at 1000 K and 1 bar, and all else is at 0 K. With the Fermi level less than 0.09 eV above the valence-band top its energy is below zero, so it would form until it had pushed the Fermi level back.", "The remaining notes are on the crystal's structure and ground state.", "The ground state's band edges weren't searched for again with spin–orbit coupling, so its gap with that may be too wide."]}, "run_times": {"this_property": ["Our DFT code, r²SCAN single point (28 atoms, 18 k-points): 23 s on 4 vCPUs (AMD EPYC).", "Our DFT code, r²SCAN single point (28 atoms, 75 k-points): 14 s on 16 vCPUs (AMD EPYC).", "Our DFT code, r²SCAN single point with band energies, 6 runs (28 atoms, 18 k-points): from 11 s (bands at 8 k-points) to 19 s (bands at 30 k-points) on 16 vCPUs (AMD EPYC), summing to 1.7 min.", "Our DFT code, r²SCAN single point with band energies (28 atoms, 32 k-points, bands at 4 k-points): 33 s on 4 vCPUs (AMD EPYC).", "Our DFT code, HSE06 single point with band energies (28 atoms, 18 k-points, bands at 5 k-points): 3.6 min on 32 vCPUs (AMD EPYC).", "Our DFT code, r²SCAN DFPT Γ-point phonons, permittivity and Born charges with their ground state (28 atoms, 36 k-points, further k-points of its own for the field's response): 2.7 min on 16 vCPUs (AMD EPYC).", "pydefect, finite-size charge corrections, 9 runs: 2 to 3 s each on 4 vCPUs, summing to 24 s.", "Its runs, timed or not, include those on the perfect crystal, and any on an element, but not those behind its hull of competing phases."]}}